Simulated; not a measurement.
{"series": "Core levels after a step on amorphous SiO₂ with 4.1 OH per nm²: Zr(NMe₂)₄ loses one NMe₂ after another, the first as it arrives from the gas", "what_changes": "the number of ligands already lost", "about": "These values are gathered from the members' own records, and the series may have further members that aren't given here. A pair of members is compared in the methods that have both. The methods disagree on it if two put it in opposite orders, each by more than any stated margin, and it's otherwise too close to tell if one is within that margin. Signs are counted likewise. A percentage is null where the mean size is within the margin. Agreement between methods doesn't show that they're right.", "quantities": [{"quantity": "Zr 3d5/2 binding energy from the clean face's vacuum level, in eV", "methods_and_checks": ["Plane-wave PAW DFT in VASP 6.6.1, as the difference of total energies with and without a core hole, corrected on a surface for the hole's periodic images. Each functional takes the same structure, which r²SCAN+rVV10 in our DFT code relaxed, mostly from a learned potential's proposal. Each element's binding energies are tied to one measured line, so the functionals' agreement on their size shows little, and it's their changes between members that test them. The runs have a frozen core, and on our test molecules r²SCAN's 2p shifts of Al, Si, P and S were on average 6 to 7% larger than all-electron PySCF's, by up to 0.6 eV, and some metals' were off by as large a share or more. A small shift whose initial- and final-state parts nearly cancel can be off by a larger one. A member with unlike atoms of an element gives the sort that its note names. Unless the quantity names an element, that atom can be of another element from one member to the next, as the one that binds comes first. Outside metals each face has its own zero, its vacuum level, so a change of binding energy between faces includes that of their potentials, and spectra wouldn't show it as it stands. Members can differ in their site and coverage, and their own records have the known errors."], "members": [{"member": "1", "note": "3d5/2 of Zr in C4H12N2Zr, bonded to 2 N, and to 2 O of the surface; its own record has a doubt; its sort is unchecked against measurements", "r²SCAN": 186.77, "HSE06": 186.78, "PBEsol": 186.45}, {"member": "2", "note": "3d5/2 of Zr in C2H6NZr, bonded to N, and to 4 O of the surface; its sort is unchecked against measurements", "r²SCAN": 187.74, "HSE06": 187.78, "PBEsol": 187.39}], "agreement": {"margin": 0.1, "all methods": {"on_each_member's_sign": {"agree": 2, "disagree": 0}, "on_each_pair's_order": {"agree": 1, "disagree": 0}}, "HSE06 against r²SCAN": {"on_each_member's_sign": {"agree": 2, "disagree": 0}, "on_each_pair's_order": {"agree": 1, "disagree": 0}, "mean_difference": 0.025, "mean_absolute_difference_as_percent_of_the_mean_size": 0.0, "mean_absolute_difference_in_changes_between_members_as_percent_of_their_mean_size": 3.1}, "PBEsol against r²SCAN": {"on_each_member's_sign": {"agree": 2, "disagree": 0}, "on_each_pair's_order": {"agree": 1, "disagree": 0}, "mean_difference": -0.335, "mean_absolute_difference_as_percent_of_the_mean_size": 0.2, "mean_absolute_difference_in_changes_between_members_as_percent_of_their_mean_size": 3.1}}}, {"quantity": "N 1s binding energy from the clean face's vacuum level, in eV", "methods_and_checks": ["Plane-wave PAW DFT in VASP 6.6.1, as the difference of total energies with and without a core hole, corrected on a surface for the hole's periodic images. Each functional takes the same structure, which r²SCAN+rVV10 in our DFT code relaxed, mostly from a learned potential's proposal. Each element's binding energies are tied to one measured line, so the functionals' agreement on their size shows little, and it's their changes between members that test them. The runs have a frozen core, and on our test molecules r²SCAN's 2p shifts of Al, Si, P and S were on average 6 to 7% larger than all-electron PySCF's, by up to 0.6 eV, and some metals' were off by as large a share or more. A small shift whose initial- and final-state parts nearly cancel can be off by a larger one. A member with unlike atoms of an element gives the sort that its note names. Unless the quantity names an element, that atom can be of another element from one member to the next, as the one that binds comes first. Outside metals each face has its own zero, its vacuum level, so a change of binding energy between faces includes that of their potentials, and spectra wouldn't show it as it stands. Members can differ in their site and coverage, and their own records have the known errors."], "members": [{"member": "1", "note": "1s of N in C4H12N2Zr, bonded to 2 C and Zr; its own record has a doubt; its sort is unchecked against measurements", "r²SCAN": 403.44, "HSE06": 403.5, "PBEsol": 403.59}, {"member": "2", "note": "1s of N in C2H6NZr, bonded to 2 C and Zr; its sort is unchecked against measurements", "r²SCAN": 403.9, "HSE06": 403.94, "PBEsol": 404.06}], "agreement": {"margin": 0.1, "all methods": {"on_each_member's_sign": {"agree": 2, "disagree": 0}, "on_each_pair's_order": {"agree": 1, "disagree": 0}}, "HSE06 against r²SCAN": {"on_each_member's_sign": {"agree": 2, "disagree": 0}, "on_each_pair's_order": {"agree": 1, "disagree": 0}, "mean_difference": 0.05, "mean_absolute_difference_as_percent_of_the_mean_size": 0.0, "mean_absolute_difference_in_changes_between_members_as_percent_of_their_mean_size": 4.3}, "PBEsol against r²SCAN": {"on_each_member's_sign": {"agree": 2, "disagree": 0}, "on_each_pair's_order": {"agree": 1, "disagree": 0}, "mean_difference": 0.155, "mean_absolute_difference_as_percent_of_the_mean_size": 0.0, "mean_absolute_difference_in_changes_between_members_as_percent_of_their_mean_size": 2.2}}}, {"quantity": "C 1s binding energy from the clean face's vacuum level, in eV", "methods_and_checks": ["Plane-wave PAW DFT in VASP 6.6.1, as the difference of total energies with and without a core hole, corrected on a surface for the hole's periodic images. Each functional takes the same structure, which r²SCAN+rVV10 in our DFT code relaxed, mostly from a learned potential's proposal. Each element's binding energies are tied to one measured line, so the functionals' agreement on their size shows little, and it's their changes between members that test them. The runs have a frozen core, and on our test molecules r²SCAN's 2p shifts of Al, Si, P and S were on average 6 to 7% larger than all-electron PySCF's, by up to 0.6 eV, and some metals' were off by as large a share or more. A small shift whose initial- and final-state parts nearly cancel can be off by a larger one. A member with unlike atoms of an element gives the sort that its note names. Unless the quantity names an element, that atom can be of another element from one member to the next, as the one that binds comes first. Outside metals each face has its own zero, its vacuum level, so a change of binding energy between faces includes that of their potentials, and spectra wouldn't show it as it stands. Members can differ in their site and coverage, and their own records have the known errors."], "members": [{"member": "1", "note": "1s of C in C4H12N2Zr, bonded to 3 H and N; its own record has a doubt; its sort is unchecked against measurements", "r²SCAN": 291.17, "HSE06": 291.19, "PBEsol": 291.13}, {"member": "2", "note": "1s of C in C2H6NZr, bonded to 3 H and N; its sort is unchecked against measurements", "r²SCAN": 291.47, "HSE06": 291.49, "PBEsol": 291.43}], "agreement": {"margin": 0.1, "all methods": {"on_each_member's_sign": {"agree": 2, "disagree": 0}, "on_each_pair's_order": {"agree": 1, "disagree": 0}}, "HSE06 against r²SCAN": {"on_each_member's_sign": {"agree": 2, "disagree": 0}, "on_each_pair's_order": {"agree": 1, "disagree": 0}, "mean_difference": 0.02, "mean_absolute_difference_as_percent_of_the_mean_size": 0.0, "mean_absolute_difference_in_changes_between_members_as_percent_of_their_mean_size": 0.0}, "PBEsol against r²SCAN": {"on_each_member's_sign": {"agree": 2, "disagree": 0}, "on_each_pair's_order": {"agree": 1, "disagree": 0}, "mean_difference": -0.04, "mean_absolute_difference_as_percent_of_the_mean_size": 0.0, "mean_absolute_difference_in_changes_between_members_as_percent_of_their_mean_size": 0.0}}}, {"quantity": "shift from the substrate's own line, of a surface atom that the species has changed, in eV", "methods_and_checks": ["Plane-wave PAW DFT in VASP 6.6.1, as the difference of total energies with and without a core hole, corrected on a surface for the hole's periodic images. Each functional takes the same structure, which r²SCAN+rVV10 in our DFT code relaxed, mostly from a learned potential's proposal. Each element's binding energies are tied to one measured line, so the functionals' agreement on their size shows little, and it's their changes between members that test them. The runs have a frozen core, and on our test molecules r²SCAN's 2p shifts of Al, Si, P and S were on average 6 to 7% larger than all-electron PySCF's, by up to 0.6 eV, and some metals' were off by as large a share or more. A small shift whose initial- and final-state parts nearly cancel can be off by a larger one. A member with unlike atoms of an element gives the sort that its note names. Unless the quantity names an element, that atom can be of another element from one member to the next, as the one that binds comes first. Outside metals each face has its own zero, its vacuum level, so a change of binding energy between faces includes that of their potentials, and spectra wouldn't show it as it stands. Members can differ in their site and coverage, and their own records have the known errors."], "members": [{"member": "1", "note": "1s of surface O bonded to Si, and to Zr of the species; its own record has a doubt; its sort is unchecked against measurements", "r²SCAN": -1.49, "HSE06": -1.44, "PBEsol": -1.41}, {"member": "2", "note": "1s of surface O bonded to Si, and to Zr of the species; its sort is unchecked against measurements", "r²SCAN": -1.33, "HSE06": -1.28, "PBEsol": -1.2}], "agreement": {"margin": 0.1, "all methods": {"on_each_member's_sign": {"agree": 2, "disagree": 0}, "on_each_pair's_order": {"agree": 1, "disagree": 0}}, "HSE06 against r²SCAN": {"on_each_member's_sign": {"agree": 2, "disagree": 0}, "on_each_pair's_order": {"agree": 1, "disagree": 0}, "mean_difference": 0.05, "mean_absolute_difference_as_percent_of_the_mean_size": 3.5, "mean_absolute_difference_in_changes_between_members_as_percent_of_their_mean_size": 0.0}, "PBEsol against r²SCAN": {"on_each_member's_sign": {"agree": 2, "disagree": 0}, "on_each_pair's_order": {"agree": 1, "disagree": 0}, "mean_difference": 0.105, "mean_absolute_difference_as_percent_of_the_mean_size": 7.4, "mean_absolute_difference_in_changes_between_members_as_percent_of_their_mean_size": 31.3}}}]}